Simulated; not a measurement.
{"formula": "BaCa5Te6", "space_group": "C2/m", "property": "self-trapping of a carrier as a small polaron", "of": {"carrier": "hole"}, "method": {"name": "r²SCAN+rVV10 supercell at one k-point, searched from several distortions in PBEsol, with the carrier's self-interaction avoided by taking its energy from an orbital of the distorted, neutral cell and its forces from a run with a twentieth of it, and corrected for the cell's size", "program": "VASP 6.6.1, with our DFT code for the permittivities, and pydefect 0.10.1 for the correction", "known_error": "In 34 cases in oxides and halides, of which only three were free holes, it agreed with measurement on whether a carrier traps itself."}, "notes": ["A starting distortion around a single atom was calculated for Te, and for no other element.", "Only a few of the crystal's bonds and sites were distorted, so a trap elsewhere isn't ruled out.", "The values leave out spin–orbit coupling.", "The remaining notes are on the crystal's structure and ground state.", "The gap in r²SCAN+rVV10 is typically 20 to 30% too narrow, by our tests.", "With spin–orbit coupling a gap in r²SCAN+rVV10 is usually too narrow, so it needn't be nearer the real one than the gap without."], "values": {"trapping_energy_eV": 0.0}, "structure": {"cell": {"a": 7.926, "b": 13.724, "c": 7.918, "beta": 109.57}, "sites": [["Ba", "2a", 0, 0, 0], ["Ca", "2d", 0, 0.5, 0.5], ["Ca", "4g", 0, 0.3323, 0], ["Ca", "4h", 0, 0.1632, 0.5], ["Te", "4i", 0.2622, 0, 0.7416], ["Te", "8j", 0.2391, 0.3257, 0.7414]], "relaxed_in": "r²SCAN+rVV10", "starting_structure": "a calculated one from the Alexandria database"}, "ground_state": {"method": "r²SCAN+rVV10", "program": "our DFT code", "energy_above_hull_meV_per_atom": 25, "magnetic_order": "none"}, "notes_on_the_results": {"notes": ["The supercell has 48 atoms, and its images lie 12.1 Å apart. In that cell, at one mean-value k-point, away from Γ, VASP relaxed four starting distortions with PBEsol, and then with r²SCAN+rVV10 the two lowest that stayed localised and the likeliest that didn't. In r²SCAN+rVV10, at that k-point, the undistorted cell's highest filled orbital is 94% on Te, counting only what lies within spheres about the atoms.", "No self-trapped hole was found. Held on a pair of Te that were 4.38 Å apart, it costs 0.35 eV more than a free hole at the valence-band top, and is on the verge of spreading out. So the trapping energy is given as 0. A large polaron, wider than the cell, isn't ruled out."]}, "run_times": {"this_property": ["Our DFT code, r²SCAN single point, 2 runs (12 atoms): 14 s (3×3×3 k-mesh) and 36 s (96 k-points) on 4 vCPUs (AMD EPYC).", "Our DFT code, r²SCAN single point with band energies, 2 runs (12 atoms, 3×3×3 k-mesh): 14 s (bands at 52 k-points) and 16 s (bands at 80 k-points) on 16 vCPUs (AMD EPYC).", "Our DFT code, r²SCAN single point with band energies (12 atoms, 3×3×3 k-mesh, bands at 26 k-points): 26 s on 4 vCPUs (AMD EPYC).", "Our DFT code, r²SCAN DFPT Γ-point phonons, permittivity and Born charges with their ground state (12 atoms, 36 k-points, further k-points of its own for the field's response): 2.3 min on 16 vCPUs (Intel Xeon).", "pydefect, finite-size charge corrections, 5 runs: 2 to 3 s each on 4 vCPUs (AMD EPYC), summing to 11 s."]}}